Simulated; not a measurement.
{"formula": "Rb3PaSb3Se8", "space_group": "R-3m", "property": "Mössbauer parameters", "of": {"nucleus": "121Sb"}, "method": {"name": "r²SCAN+rVV10", "program": "dft", "known_error": "In our tests its isomer shifts missed 16 measured ones by 0.5 mm/s on average, and its quadrupole couplings missed 83 measured ones of various elements, three of them Sb's, by 10% in the median."}, "notes": ["The parameters are for atoms at rest. Velocities are for the γ ray of 37.13 keV. The coupling is eQVzz, for the ground level's tabulated quadrupole moment Q of −543 mb (Stone, IAEA, INDC(NDS)-0833, 2021).", "The hyperfine field rests on the calculated magnetic order, leaves out its orbital and dipolar parts, and isn't given as a value. At Sb in Pd₂MnSb it was 15% too large (Phys. Rev. C 13, OSTI 7362589).", "The isomer shift is against InSb, from the density at the nucleus by a straight line that is fitted to the measured shifts of 16 sites. In our tests that line put InSb itself at +0.47 mm/s, and not at zero. How well it ranks similar crystals hasn't been tested.", "Spin–orbit coupling is left out, which can move the gradients at and beside Pa and Sb. In our tests it moved some heavy elements' by next to nothing, and Bi's in Bi₂Se₃ by over half.", "The gradients are those of the magnetic state, whose order, uneven filling of the orbitals or slight distortion can give a site a gradient or an asymmetry that the structure's symmetry forbids.", "The remaining notes are on the crystal's structure and ground state.", "Few compounds of Pa have been made, so a missing competing phase is likelier than usual.", "A partly filled 5f shell has several states in r²SCAN, and a calculation can end in one that is up to 0.1 eV per atom above the lowest, with another gap and another ranking of the magnetic orders.", "r²SCAN puts the filled 5f levels of protactinium too high and the empty ones too low, so the real gap may be much wider than r²SCAN's.", "With spin–orbit coupling a gap in r²SCAN+rVV10 is usually too narrow, so it needn't be nearer the real one than the gap without.", "r²SCAN+rVV10 can choose the wrong magnetic order, or give one to a crystal that really has none."], "caution": "The crystal's structure or ground state is in some doubt; see the notes after the results.", "structure": {"cell": {"a": 8.363, "c": 24.105}, "sites": [["Rb", "9d", 0.5, 0, 0.5], ["Pa", "3a", 0, 0, 0], ["Sb", "9e", 0.5, 0, 0], ["Se", "6c", 0, 0, 0.2668], ["Se", "18h", 0.166, 0.834, 0.0653]], "relaxed_in": "r²SCAN+rVV10", "starting_structure": "a calculated one from the Alexandria database"}, "values": {"sites": {"Sb": {"isomer_shift_mm_per_s": -8.33, "quadrupole_coupling_mm_per_s": -1.4, "Vzz_1e21_V_per_m2": 3.19, "asymmetry": 0.09, "Vzz_axis": "at right angles to c", "contact_hyperfine_field_T": null}}}, "ground_state": {"method": "r²SCAN+rVV10", "program": "dft", "energy_above_hull_meV_per_atom": 51, "magnetic_order": "ferromagnetic", "kind_of_order_is_decided_in_this_method": false}, "notes_on_the_results": {"notes": ["At Sb the calculation gives a contact hyperfine field of −4.3 T, counted as positive along the crystal's net spin moment.", "By Löwdin's projections, Sb's valence shell holds 1.96 s and 2.33 p electrons, of which the p orbital along the axis of Vzz holds 0.75 electrons, and the two across it 0.79 each on average. These counts move charge from anions to cations, so they compare only between sites with like neighbours, and to about 0.03 electron. In our tests an imbalance of under 0.2 electron followed the gradient poorly. In a few test crystals an s electron was worth about −19 mm/s of shift, and a p electron +1.", "The remaining notes are on the crystal's structure and ground state.", "The ground state's moments on protactinium are the spins alone, without the orbital moments that spin–orbit coupling brings. The real moments on protactinium, and their order, may be quite different, or they may vanish.", "The magnetic order is undecided, since the lowest states are too close to rank with confidence.", "The magnetic order is in doubt, since the runs that ranked the orders may have filled the orbitals differently."]}, "run_times": {"this_property": ["r²SCAN+rVV10 single point with electric field gradients (15 atoms, 108 k-points, spin-polarised): 55 s on 16 vCPUs (Intel Xeon).", "r²SCAN+rVV10 single point (15 atoms, 108 k-points, spin-polarised): 60 s on 16 vCPUs (Intel Xeon).", "Together these used 31 vCPU-minutes."]}}